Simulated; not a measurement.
{"formula": "SnS", "space_group": "Pnma", "property": "surface energy and band edges", "of": {"face": "(0 1 1)", "termination": "S, with Sn at 0.33 Å beneath it as cut"}, "method": {"name": "r²SCAN+rVV10 on a slab, with HSE06 for the band edges that are marked so", "program": "dft", "known_error": "In our tests on ten faces, ionisation energies were on average 0.4 eV off in HSE06 and 0.8 in r²SCAN, and up to 1.1 and 1.7 too low (MgO), and seven faces' affinities 0.3 and 0.4 eV off on average, and up to 0.9 and 1.2; the surface energy is untested."}, "notes": ["Layers, chains or molecules can stay where the learned potential left them, with forces under the limit, so the outer atoms' moves are unsure.", "The cut breaks 6.0 Sn–S (2.64 Å) bonds per nm², for the two new faces together.", "The slab is bare and stoichiometric. A learned potential (PET-OMat) chose its cut and starting positions, from which r²SCAN+rVV10 relaxed it, with its middle held. A reconstruction may have been missed.", "The values leave out spin–orbit coupling."], "caution": "Some of these results are doubtful; see the notes after them.", "structure": {"cell": {"a": 11.177, "b": 3.956, "c": 4.444}, "sites": [["Sn", "4c", 0.1186, 0.25, 0.1289], ["S", "4c", 0.3501, 0.25, 0.0154]], "relaxed_in": "r²SCAN+rVV10", "starting_structure": "a measured one from the Crystallography Open Database", "slab": {"atoms": 48, "thickness_A": 17.7, "surface_cell": {"a": 5.95, "b": 11.18, "gamma": 90.0}}}, "values": {"surface_energy_J_per_m2": 0.5, "ionisation_energy_eV": 4.91, "electron_affinity_eV": 3.94, "ionisation_energy_hse06_eV": 5.0, "electron_affinity_hse06_eV": 3.82, "gap_at_face_eV": 0.98, "tensile_surface_stress_averaged_over_directions_N_per_m": 0.2, "outer_atoms_move_out_from_slab_middle_A": {"S": -0.27}}, "measured": ["Measured on SnS (Pnma): electron affinity 3.65 eV (single crystal, 300 K, XPS and IPES).", "Measured on SnS (Pnma): ionisation energy 4.71 eV (single crystal, 300 K, XPS)."], "ground_state": {"method": "r²SCAN+rVV10", "program": "dft", "energy_above_hull_meV_per_atom": 0, "magnetic_order": "none"}, "notes_on_the_results": {"notes": ["The surface energy isn't converged with thickness: a thinner slab gives 0.41 J/m².", "The surface stress isn't converged with thickness: a thinner slab gives -0.2 N/m.", "The remaining notes are on the crystal's structure and ground state.", "At its size, the gap in r²SCAN+rVV10 is typically 20 to 40% too narrow, by our tests, and can be under half the real one."]}, "run_times": {"this_property": ["The learned potential PET-OMat, first guess at the structure, which DFT may not use (8 atoms): 10 s on 4 vCPUs (AMD EPYC).", "The learned potential PET-OMat, screening and relaxations of candidate slabs, 3 runs (at most 128 atoms): from 37 s (1 face) to 2.2 min (12 faces) on 16 vCPUs, summing to 3.6 min.", "r²SCAN+rVV10 relaxation in a fixed cell (8 atoms, 20 k-points, cell with vacuum, 3 steps): 55 s on 4 vCPUs (Intel Xeon).", "r²SCAN+rVV10 relaxation in a fixed cell, 5 runs (cell with vacuum): from 18 s (16 atoms, 20 k-points, 3 steps) to 7.8 min (48 atoms, 6 k-points, 7 steps) on 16 vCPUs, summing to 14 min.", "r²SCAN+rVV10 single point, 7 runs: from 13 s (8 atoms, 72 k-points) to 73 s (24 atoms, 4 k-points, cell with vacuum) on 4 vCPUs (Intel Xeon), summing to 3.8 min.", "r²SCAN+rVV10 single point, 5 runs (cell with vacuum): from 18 s (32 atoms, 6 k-points) to 2.5 min (40 atoms, 12 k-points) on 16 vCPUs (AMD EPYC), summing to 4.1 min.", "r²SCAN+rVV10 single point with band energies, 3 runs (cell with vacuum): from 19 s (16 atoms, 30 k-points, bands at 39 k-points) to 94 s (48 atoms, 8 k-points, bands at 18 k-points) on 16 vCPUs (AMD EPYC), summing to 3.2 min.", "r²SCAN+rVV10 single point with band energies, 2 runs (8 atoms, bands at 1 k-point): 13 s (36 k-points) and 14 s (72 k-points) on 4 vCPUs (Intel Xeon).", "HSE06 single point with band energies (8 atoms, 72 k-points, bands at 8 k-points): 1.9 min on 16 vCPUs (Intel Xeon).", "HSE06 single point, 3 runs (cell with vacuum): from 32 s (8 atoms, 12 k-points) to 8.2 min (32 atoms, 6 k-points) on 16 vCPUs (AMD EPYC), summing to 11 min.", "Together these used 11 vCPU-hours.", "These runs were for 3 cuts of its faces together."]}}